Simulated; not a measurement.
{"formula": "Y8SbAs3Te4", "space_group": "R-3m", "property": "Mössbauer parameters", "of": {"nucleus": "121Sb"}, "method": {"name": "r²SCAN+rVV10", "program": "dft", "known_error": "In our tests its isomer shifts missed 16 measured ones by 0.5 mm/s on average, and its quadrupole couplings missed 83 measured ones of various elements, three of them Sb's, by 10% in the median."}, "notes": ["The parameters are for atoms at rest. Velocities are for the γ ray of 37.13 keV. The coupling is eQVzz, for the ground level's tabulated quadrupole moment Q of −543 mb (Stone, IAEA, INDC(NDS)-0833, 2021).", "The isomer shift is against InSb, from the density at the nucleus by a straight line that is fitted to the measured shifts of 16 sites. In our tests that line put InSb itself at +0.47 mm/s, and not at zero. How well it ranks similar crystals hasn't been tested.", "Spin–orbit coupling is left out, which can move the gradients at and beside Sb and Te. In our tests it moved some heavy elements' by next to nothing, and Bi's in Bi₂Se₃ by over half."], "structure": {"cell": {"a": 8.46, "c": 21.181}, "sites": [["Y", "6c", 0, 0, 0.2609], ["Y", "18h", 0.1609, 0.8391, 0.5922], ["Sb", "3a", 0, 0, 0], ["As", "9e", 0.5, 0, 0], ["Te", "3b", 0, 0, 0.5], ["Te", "9d", 0.5, 0, 0.5]], "relaxed_in": "r²SCAN+rVV10", "starting_structure": "a calculated one from the Alexandria database"}, "values": {"sites": {"Sb": {"isomer_shift_mm_per_s": 1.69, "quadrupole_coupling_mm_per_s": -0.49, "Vzz_1e21_V_per_m2": 1.11, "asymmetry": 0, "Vzz_axis": "along c"}}}, "ground_state": {"method": "r²SCAN+rVV10", "program": "dft", "energy_above_hull_meV_per_atom": 19, "magnetic_order": "none"}, "notes_on_the_results": {"notes": ["By Löwdin's projections, Sb's valence shell holds 1.47 s and 3.99 p electrons, of which the p orbital along the axis of Vzz holds 1.34 electrons, and the two across it 1.32 each on average. These counts move charge from anions to cations, so they compare only between sites with like neighbours, and to about 0.03 electron. In our tests an imbalance of under 0.2 electron followed the gradient poorly. In a few test crystals an s electron was worth about −19 mm/s of shift, and a p electron +1."]}, "run_times": {"this_property": ["r²SCAN+rVV10 single point with electric field gradients, 2 runs (16 atoms): 19 s (432 k-points) and 30 s (6×6×6 k-mesh) on 16 vCPUs.", "r²SCAN+rVV10 single point (16 atoms, 8×8×8 k-mesh): 29 s on 16 vCPUs (AMD EPYC).", "Together these used 21 vCPU-minutes."]}}